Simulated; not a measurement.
{"subject": "Diffusion of one Cu adatom on Mo(110) with Sn in a quarter of its top layer", "series": ["Adatoms on Mo(110) with Sn in a quarter of its top layer, in which the adatom changes", "Cu adatoms on Mo(110), with a solute in a quarter of its top layer, in which the solute changes"], "substrate": "The cell has Mo₆₀Sn₄ and one adatom, in 10.89 × 10.89 Å at 109°, and is 22.2 Å high. It was cut from the bcc crystal (a = 3.143 Å in r²SCAN+rVV10), with close-packed rows along x, and its lowest 32 atoms are held. The added element's arrangement is a chosen model, p(2×2), and wasn't compared with others, such as mixed, clustered or misfitted ones. The clean slab was relaxed in each semilocal method, also from one random shake, which found nothing lower by over 0.02 eV. No other reconstruction was tried, whatever the real face does.", "method": {"r²SCAN+rVV10": "Plane-wave PAW in the DFT code, with a cutoff of 450 eV (the middle of a smooth one), 3 × 3 k-points centred on Γ, Gaussian smearing of 0.15 eV extrapolated to zero, and a dipole correction. Sites and saddles were run without spin, unless a test of each found a lower magnetic state. Each site and saddle is converged to 0.03 eV/Å on DFT's own forces, and each saddle's DFT curvature along its path is negative or nearly zero, unless a doubt says otherwise. Forces had an SCF tolerance of 1e-6 eV an atom, which is looser than the default. Each energy had the default, and the program's search for lower electronic states.", "PBEsol": "Converged in the same way at its own lattice constant (-0.4%), with a cutoff of 420 eV. Its points began at r²SCAN+rVV10's, and it had no search of its own for other sites or paths.", "RPBE": "Converged in the same way at its own lattice constant (+1.0%), with a cutoff of 420 eV. Its points began at r²SCAN+rVV10's, and it had no search of its own for other sites or paths.", "search": "The learned potential PET-MAD-S v1.6.0 and then PET-OMat-S v1.0.0, corrected to this case's 19 r²SCAN+rVV10 points, proposed the structures. From 14 unlike places it found 2 sites and traced 4 paths between sites, and 2 exchanges with one surface atom, of which DFT followed the lowest if it came within about 0.6 eV of the hops. Every energy here is DFT's, but which sites a saddle joins, and the stability of each point in other directions, rest on that corrected potential. An exchange that DFT didn't follow can still end far below the adatom's lowest site.", "left_out": "The energies have no zero-point or thermal part, and no spin–orbit coupling. The cell is neutral, and the surface has no defects but those named."}, "known_errors": ["No measurement on a strained, capped, alloyed or partly covered metal was compared. Against 87 measured barriers on flat faces, mostly of metals, r²SCAN+rVV10's median error is 26% (0.08 eV), more often too high than too low, which misses our mark of 20%. Between cases that share an adatom or a substrate and differ by over 0.1 eV, it has the right order in 169 of 186 pairs, with a mean error of 47% of the mean difference. The measurements have errors too, and those of different laboratories sometimes differ severalfold. On the 67 that all three have, the median errors are 25% in r²SCAN+rVV10, 26% in PBEsol and 19% in RPBE.", "Against 26 measured adsorption energies of metal atoms, nearly all on metals, r²SCAN+rVV10's median error is 26% (0.53 eV; always guessing the measured median gives 15%), and it binds too strongly in 21. That misses our mark of 10%.", "A harder search from other starts, begun on another potential, was made for 24 random cases of this sort. It changed none of 31 barriers by over 0.03 eV, and 2 more had a value in only one of the searches. Rearranged structures are only met by chance, and it met one over 0.1 eV below the usual search's lowest in 1 of those cases. In one its lowest site was 1.6 eV (20%) higher.", "In 15 random cases on flat metals, two more layers with a finer k-mesh and more vacuum changed barriers by a mean of 0.01 eV (2% of their mean size) and at most 0.03 eV, and adsorption energies by a mean of 0.04 eV (1% or less of their mean size) and at most 0.14 eV. In 1 case the larger cell gave no barrier. In one more the two cells' lowest sites were unlike structures, 2.8 eV apart.", "In 11 random cases on flat metals, a wider cell changed barriers by a mean of 0.01 eV (3% of their mean size) and at most 0.07 eV, and adsorption energies by a mean of 0.04 eV (1% of their mean size) and at most 0.11 eV. In one more the two cells' lowest sites were unlike structures, 1.1 eV apart."], "meanings": "An adsorption energy is from the clean slab and the free atom, and is negative where the atom binds. A barrier for hopping is the highest saddle on the lowest route that was found from the adatom's lowest site to a copy of it, less that site's energy. A structure counts as rearranged, and not as a site, if an atom of the slab has left its place, or if the adatom lies over 2 Å below where it would touch the slab from above (by covalent radii).", "energies_eV": {"barrier for hopping, in the easiest direction": {"r²SCAN+rVV10": 0.689, "PBEsol": 0.697, "RPBE": 0.563}, "adsorption energy": {"r²SCAN+rVV10": -3.459, "PBEsol": -3.474, "RPBE": -2.654}}, "agreement_between_methods": ["The barrier for hopping spans 0.134 eV among these 3 methods, or 21% of their mean size.", "The adsorption energy spans 0.820 eV among these 3 methods, or 26% of their mean size.", "They agree on the sign of each energy that more than one of them gives."], "rates_per_second": {"about": "At 25, 100, 250 and 400 °C, for crossing one copy of that saddle from the site that its barrier counts from, by transition-state theory with no tunnelling or recrossing. Every method takes r²SCAN+rVV10's prefactors, which treat the adatom alone, on a held slab, as a quantum harmonic oscillator. The prefactors haven't been checked against measurements, and an error of 0.1 eV in a barrier changes a rate 49-fold at 25 °C and 5.6-fold at 400 °C.", "hopping, in the easiest direction": {"prefactor": "2.9e12, 2.9e12, 2.9e12, 2.9e12 (from vibrations of 2.4, 3.2 and 5.0 THz at the site, and 2.4 and 5.5 THz across the saddle)", "r²SCAN+rVV10": "6.5e0, 1.4e3, 6.6e5, 2.0e7", "PBEsol": "4.8e0, 1.1e3, 5.5e5, 1.7e7", "RPBE": "8.8e2, 7.2e4, 1.1e7, 1.8e8", "fastest_over_slowest": "1.8e2, 65, 20, 10"}}, "routes_in_r²SCAN+rVV10": {"barrier for hopping, in the easiest direction": "Routes of this height span the whole plane. On the corrected potential one of them has 2 moves, of 2.2 and 3.3 Å, and advances by (-5.4, 0.0) Å."}, "sites_and_saddles_in_r²SCAN+rVV10": {"lowest site": {"place": "0.4 Å from a threefold site", "nearest_neighbours_A": "2 Mo at 2.54, 1 Mo at 2.64, 1 Sn at 2.89", "height_over_the_clean_slab's_outermost_atom_A": 1.28, "most_displaced_atom_of_the_slab": "Mo, by 0.13 Å", "adatom's_Bader_charge_e": -0.24, "adatom's_Hirshfeld_moment_muB": 0.0, "change_in_the_work_function_eV": -0.16, "atoms_around_the_adatom_A": "Cu 0.00 0.00 0.00; Mo 0.67 1.61 -1.85; Mo -1.30 -1.17 -1.85; Mo 1.56 -1.10 -1.82; Sn -2.09 1.48 -1.32; Sn 3.37 1.47 -1.24; Sn -0.27 -3.67 -1.24; Mo -0.35 0.25 -3.94"}, "saddle of the hop": {"energy_over_the_lowest_site_eV": 0.689, "place": "0.6 Å from a short bridge", "nearest_neighbours_A": "1 Mo at 2.38, 1 Sn at 2.66", "height_over_the_clean_slab's_outermost_atom_A": 1.68, "most_displaced_atom_of_the_slab": "Sn, by 0.05 Å", "adatom's_Bader_charge_e": -0.12, "adatom's_Hirshfeld_moment_muB": 0.0, "change_in_the_work_function_eV": -0.26, "adatom's_rough_share_of_the_motion_along_the_path": 0.98, "atoms_around_the_adatom_A": "Cu 0.00 0.00 0.00; Mo 0.24 -0.67 -2.28; Sn -0.69 1.93 -1.69; Mo -2.48 -0.67 -2.23; Mo 2.04 1.88 -2.27; Mo 2.94 -0.68 -2.24; Sn 1.13 -3.23 -1.68"}, "other site 1": {"energy_over_the_lowest_site_eV": 0.411, "place": "0.3 Å from a long bridge (the lattice's own site)", "nearest_neighbours_A": "1 Mo at 2.45, 1 Sn at 2.57, 1 Mo at 2.84, 1 Mo at 2.90", "height_over_the_clean_slab's_outermost_atom_A": 1.39, "most_displaced_atom_of_the_slab": "Sn, by 0.27 Å", "adatom's_Bader_charge_e": -0.2, "adatom's_Hirshfeld_moment_muB": 0.0, "change_in_the_work_function_eV": -0.19, "atoms_around_the_adatom_A": "Cu 0.00 0.00 0.00; Mo -0.87 -1.15 -1.98; Sn 1.19 1.76 -1.45; Mo 1.87 -0.96 -1.92; Mo -1.59 1.48 -1.92; Mo 0.13 0.24 -4.09; Mo 0.11 -3.64 -1.98; Mo -3.53 -1.07 -1.98"}}, "clean_surface": {"work_function_eV": {"r²SCAN+rVV10": 4.55, "PBEsol": 4.52, "RPBE": 4.26}, "top_layer's_d_band_centre_from_the_Fermi_level_eV": {"r²SCAN+rVV10": {"Mo": -0.2}}}, "free_atom": {"moment_muB": {"r²SCAN+rVV10": 1.0, "PBEsol": 1.0, "RPBE": 1.0}}, "run_times": ["r²SCAN+rVV10 relaxation of a bulk metal in the DFT code (1 atoms): 9 s on 8 vCPUs (AMD EPYC).", "r²SCAN+rVV10 relaxation of a clean slab (64 atoms): 416 s on 16 vCPUs (AMD EPYC).", "search for sites and paths on the learned potential PET-MAD-S v1.6.0 (65 atoms): 282 s on 8 vCPUs (AMD EPYC).", "r²SCAN+rVV10 single points that steer the search in the DFT code, 4 runs (65 atoms): 38 to 138 s each on 16 vCPUs (AMD EPYC).", "search for sites and paths on the learned potential PET-OMat-S v1.0.0, corrected to the DFT points so far, 2 runs (65 atoms): 151 to 178 s each on 8 vCPUs (AMD EPYC, Intel Xeon).", "r²SCAN+rVV10 points that settle a minimum, and its search for lower states, in the DFT code, 2 runs (65 atoms): 435 to 533 s each on 16 vCPUs (AMD EPYC).", "r²SCAN+rVV10 points that settle a saddle, and its search for lower states, in the DFT code (65 atoms): 1,101 s on 16 vCPUs (Intel Xeon).", "r²SCAN+rVV10 single point of a clean slab, with the search for lower states, in the DFT code (64 atoms): 343 s on 16 vCPUs (AMD EPYC).", "r²SCAN+rVV10 states of a free atom in the DFT code (1 atoms): 31 s on 8 vCPUs (AMD EPYC).", "r²SCAN+rVV10 single points for the adatom's vibrations in the DFT code, 2 runs (65 atoms): 224 to 282 s each on 16 vCPUs (AMD EPYC, Intel Xeon).", "PBEsol relaxation of a bulk metal in the DFT code (1 atoms): 7 s on 8 vCPUs (AMD EPYC).", "PBEsol relaxation of a clean slab, 2 runs (64 atoms): 19 to 204 s each on 16 vCPUs (AMD EPYC).", "PBEsol single point of a clean slab, with the search for lower states, in the DFT code (64 atoms): 169 s on 16 vCPUs (AMD EPYC).", "PBEsol states of a free atom in the DFT code (1 atoms): 11 s on 8 vCPUs (AMD EPYC).", "PBEsol points that settle a minimum, and its search for lower states, in the DFT code (65 atoms): 268 s on 16 vCPUs (Intel Xeon).", "PBEsol points that settle a saddle, and its search for lower states, in the DFT code (65 atoms): 234 s on 16 vCPUs (AMD EPYC).", "RPBE relaxation of a bulk metal in the DFT code (1 atoms): 7 s on 8 vCPUs (AMD EPYC).", "RPBE relaxation of a clean slab, 2 runs (64 atoms): 21 to 219 s each on 16 vCPUs (AMD EPYC).", "RPBE single point of a clean slab, with the search for lower states, in the DFT code (64 atoms): 184 s on 16 vCPUs (AMD EPYC).", "RPBE states of a free atom in the DFT code (1 atoms): 11 s on 8 vCPUs (AMD EPYC).", "RPBE points that settle a minimum, and its search for lower states, in the DFT code (65 atoms): 258 s on 16 vCPUs (AMD EPYC).", "RPBE points that settle a saddle, and its search for lower states, in the DFT code (65 atoms): 266 s on 16 vCPUs (AMD EPYC)."]}